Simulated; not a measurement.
{"formula": "RbYBe2Cl8", "space_group": "R-3", "property": "refractive index and optical absorption", "method": {"name": "r²SCAN+rVV10 by independent particles, moved to HSE06's gap, without excitons, local fields, phonons or spin–orbit coupling", "program": "dft", "known_error": "In our tests on 54 crystals with direct gaps over 1.2 eV, it missed the refractive index measured below the gap by 3% on average, while Abbe numbers were about a quarter too high, and absorption near the edge was often only half the measured."}, "notes": ["The onsets rest on HSE06's gap, which is too narrow in such halides, and leave out excitons, which lower a real edge and so take back part of that error. In our tests on five, that gap lay from 1.5 eV under the measured edge of absorption to 0.3 above it.", "Coordinates of k are in the reciprocal axes of the conventional cell.", "The remaining notes are on the crystal's structure and ground state.", "The gap of a halide in r²SCAN+rVV10 is typically 25 to 35% too narrow, by our tests."], "structure": {"cell": {"a": 6.126, "c": 26.789}, "sites": [["Rb", "3a", 0, 0, 0], ["Y", "3b", 0, 0, 0.5], ["Be", "6c", 0, 0, 0.2523], ["Cl", "6c", 0, 0, 0.3243], ["Cl", "18f", -0.0095, 0.3103, 0.2247]], "relaxed_in": "r²SCAN+rVV10", "starting_structure": "a calculated one from the Alexandria database"}, "values": {"refractive_index_at_long_wavelengths": 1.73, "electronic_permittivity": 2.98, "refractive_index_at_589_nm": 1.75, "refractive_index_at_589_nm_by_polarisation": {"across c": 1.75, "along c": 1.76}, "birefringence_at_long_wavelengths": 0.007, "birefringence_at_589_nm": 0.009, "abbe_number": 44, "onset_of_direct_absorption_at_1_per_μm_eV": 5.34, "onset_above_band_gap_eV": 0.06, "onset_of_direct_absorption_at_10_per_μm_eV": 6.02, "direct_absorption_at_589_nm_per_μm": 0, "efficiency_of_an_ideal_solar_cell_0.5_μm_thick_by_direct_absorption_percent": 0.0}, "ground_state": {"method": "r²SCAN+rVV10", "program": "dft", "energy_above_hull_meV_per_atom": 30, "magnetic_order": "none"}, "notes_on_the_results": {"notes": ["Every transition is moved up by 0.95 eV, which makes the least direct gap 5.33 eV, as in HSE06. The band gap in HSE06 is 5.28 eV, and without phonons nothing is absorbed between the two.", "The transition across r²SCAN+rVV10's least direct gap, at a point near k = (0.64, −0.33, 0.24), is weak: its Kane energy 2|p|²/m is 0.01 eV, as a mean over polarisations (0.02 across c and 0.01 along c). The first transition at that point whose mean Kane energy is 1 eV or more lies 1.45 eV higher.", "The polarisations' onsets lie close together: their spread, from where one reaches 1 per μm to where all do, is 0.02 eV.", "Up to 12 eV, the mean ε₂, smoothed by 0.1 eV, has peaks of 2.1 at 6.8 eV, 3.6 at 8.9 eV and 5.0 at 10.7 eV."]}, "run_times": {"this_property": ["HSE06 single point with band energies (12 atoms, 25 k-points, bands at 5 k-points): 21 s on 16 vCPUs (Intel Xeon).", "r²SCAN+rVV10 single point with independent-particle optics (12 atoms, 81 k-points, 99 bands, k·p interpolation between the k-points): 60 s on 4 vCPUs (Intel Xeon).", "r²SCAN+rVV10 single point with independent-particle optics (12 atoms, 81 k-points, 1 k-point for the optics, 33 empty bands): 50 s on 4 vCPUs (Intel Xeon).", "Together these used 13 vCPU-minutes."]}}